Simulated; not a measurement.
{"formula": "ScCo4Al8", "space_group": "I4/mmm", "property": "a calculation that gave no result", "of": {"calculation": "small strains"}, "method": {"name": "small strains, for the crystal as relaxed in r²SCAN", "program": "The DFT code for the ground state"}, "notes": ["The remaining notes are on the crystal's structure and ground state.", "r²SCAN puts the magnetic metals Cr, Fe and Co too low in energy beside many of their compounds, so one that has been made can seem unstable, most of all where that element is among its competing phases."], "caution": "The crystal's structure or ground state is in some doubt; see the notes after the results.", "structure": {"cell": {"a": 8.46, "c": 4.961}, "sites": [["Sc", "2a", 0, 0, 0], ["Co", "8f", 0.25, 0.25, 0.25], ["Al", "8i", 0.3386, 0, 0], ["Al", "8j", 0.28, 0.5, 0]], "relaxed_in": "r²SCAN", "starting_structure": "a calculated one from the Alexandria database"}, "ground_state": {"method": "r²SCAN", "program": "dft", "energy_above_hull_meV_per_atom": 57, "magnetic_order": "antiferromagnetic", "kind_of_order_is_decided_in_this_method": false}, "notes_on_the_results": {"notes": ["A strained cell's electrons did not reach self-consistency.", "The remaining notes are on the crystal's structure and ground state.", "The magnetic order is undecided, since the lowest states are too close to rank with confidence. DFT often gives a metal weak moments that the real one lacks, so this one's may not be real."]}, "run_times": {"this_calculation": ["r²SCAN relaxation in a fixed cell for the elastic constants, 6 runs (26 atoms, 588 k-points, spin-polarised): from 99 s (2 steps) to 6.5 min (7 steps) on 16 vCPUs (AMD EPYC), summing to 25 min.", "r²SCAN relaxation in a fixed cell for the elastic constants, 6 runs (26 atoms, 588 k-points, spin-polarised): from 8.2 min (4 steps) to 17 min (6 steps) on 16 vCPUs (AMD EPYC), summing to 73 min.", "r²SCAN relaxation in a fixed cell for the elastic constants, with its SCF unconverged, 6 runs (26 atoms, 588 k-points, spin-polarised): 5.0 to 12 min each on 16 vCPUs (AMD EPYC), summing to 45 min.", "Together these used 38 vCPU-hours."]}}